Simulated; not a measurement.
{"formula": "GaAl3Sb4", "space_group": "P-43m", "property": "point defect", "of": {"defect": "Fe on Ga's site"}, "method": {"name": "HSE06 supercell at one k-point, with the atoms held where r²SCAN+rVV10 left them after a search in PBEsol, and corrected for its size", "program": "VASP 6.6.1, with our DFT code for the band gap and the permittivities, and pydefect 0.10.1 for the correction", "known_error": "Twelve levels of V to Ni in five semiconductors, none an oxide or halide, lay 0.2 eV too near the valence band on average and up to 0.75."}, "notes": ["Charges from +3 to −3 were calculated, in a supercell of 48 atoms whose images lie 10.6 Å apart. There, at one mean-value k-point, away from Γ, VASP relaxed 31 defect structures with PBEsol, and then, with r²SCAN+rVV10, the best at each charge that the defect held. A relaxation stops, often at its first step in the second functional, once it is predicted to gain under 4 meV more in the first or 8 meV in the second, and that gain is counted. One that runs out of steps may have up to 50 meV left. The size correction (after Kumagai and Oba) uses a static permittivity of 12.5.", "Where Fe has a partly filled d or f shell, its levels are less sure, since its structures and spins are r²SCAN's, and a hybrid too can misplace such a shell.", "Only the nearest neighbours are listed, so longer bonds may be left out.", "The remaining notes are on the crystal's structure and ground state.", "Without spin–orbit coupling, a narrow gap in r²SCAN+rVV10 of a compound of Sb, Te, Hg or Tl can be too wide as well as too narrow.", "With spin–orbit coupling a gap in r²SCAN+rVV10 is usually too narrow, so it needn't be nearer the real one than the gap without."], "structure": {"cell": {"a": 6.146}, "sites": [["Ga", "1a", 0, 0, 0], ["Al", "3c", 0, 0.5, 0.5], ["Sb", "4e", 0.2494, 0.2494, 0.2494]], "relaxed_in": "r²SCAN+rVV10", "starting_structure": "an ordered model of a disordered alloy, made by putting other elements into a structure from the Materials Project or the Crystallography Open Database and relaxing it with the learned potential PET-OMat"}, "values": {"host_band_gap_eV": 1.12, "stable_charges": [0, -1], "transition_levels": [{"charges": "0/-1", "above_valence_band_eV": 0.19, "below_conduction_band_eV": 0.93}]}, "ground_state": {"method": "r²SCAN+rVV10", "program": "our DFT code", "energy_above_hull_meV_per_atom": 2, "magnetic_order": "none"}, "notes_on_the_results": {"notes": ["VASP then ran HSE06 on four of the defect's structures and on the perfect cell, with the atoms held. Those are the states that were stable in r²SCAN or might become so, and the hybrid hasn't tested any other charge. The valence-band top is the perfect cell's highest level, moved by r²SCAN's step from its k-point to the true top, and the gap of 1.1 eV is HSE06's by our DFT code. These values leave out spin–orbit coupling, which narrows the ground state's gap by 0.21 eV.", "As the Fermi level rises through the gap, the defect's charge goes from 0 to −1. (0/−1) lies 0.19 eV above the valence-band top and 0.93 eV below the conduction-band bottom. No positive state was found to be stable in the gap.", "Counting from the valence-band top, the study from r²SCAN+rVV10's energies, in the same gap, has (0/−1) at 0.52 eV.", "At a charge of −1, with four unpaired electrons and 97% of the atoms' spin on one Fe, it has 4 Sb at 2.61 Å, where Ga had 4 Sb at 2.65 Å. At a charge of 0, with five unpaired electrons and 89% of the atoms' spin on one Fe, it has 4 Sb at 2.62 Å, where Ga had 4 Sb at 2.65 Å."]}, "run_times": {"this_property": ["Our DFT code, r²SCAN single point, 2 runs (8 atoms): 5 s (54 k-points) and 8 s (256 k-points) on 4 vCPUs (AMD EPYC).", "Our DFT code, r²SCAN single point with band energies, 3 runs (8 atoms, 5×5×5 k-mesh): from 6 s (bands at 4 k-points) to 11 s (bands at 36 k-points) on 4 vCPUs (AMD EPYC), summing to 23 s.", "Our DFT code, HSE06 single point (8 atoms, 54 k-points): 17 s on 16 vCPUs (AMD EPYC).", "Our DFT code, r²SCAN DFPT Γ-point phonons, permittivity and Born charges with their ground state (8 atoms, 5×5×5 k-mesh, 7×7×7 k-mesh for the density and further k-points of its own for the field's response): 27 s on 16 vCPUs (AMD EPYC).", "pydefect, finite-size charge corrections, 37 runs: 2 to 3 s each on 4 vCPUs, summing to 84 s.", "Its runs, timed or not, include those on the perfect crystal, and the semilocal search for the defect's structures."]}}